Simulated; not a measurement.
{"formula": "VCr2Co5", "space_group": "I4/mmm", "property": "magnetocrystalline anisotropy and orbital moments", "method": {"name": "r²SCAN with spin–orbit coupling, in the projected form, by second variation, summed by tetrahedra, without the spins' canting", "program": "dft", "known_error": "On 20 ferromagnetic metals in our tests, given their measured structures and orders, it had the measured easy direction for 16 and the anisotropy constant within a factor of two for 10, but another order can reverse its sign. r²SCAN has no unique form for spins that can tilt. On 60 random magnets with small cells, in the DFT code but with smearing, older PAW data and coarser k-meshes, the spin–orbit part in its multicollinear form, which we trust less, differed from the projected form's by a median of 21%, and had the other sign for 6."}, "notes": ["In the calculated order, spins are opposed in all of the Co2–V pairs at 2.49 Å and in all of the Co1–V pairs at 2.50 Å. An element's sites are numbered as they come in the structure. The real crystal's pattern can be another.", "The anisotropy is for 0 K, and includes the dipolar energy. We haven't tested the orbital moments against measurements.", "The remaining notes are on the crystal's structure and ground state.", "r²SCAN puts the magnetic metals Cr, Fe and Co too low in energy beside many of their compounds, so one that has been made can seem unstable, most of all where that element is among its competing phases.", "r²SCAN can give a metal moments that are too large, or that the real one lacks, and can choose the wrong order."], "caution": "The crystal's structure or ground state is in some doubt; see the notes after the results.", "structure": {"cell": {"a": 3.535, "c": 14.796}, "sites": [["V", "2a", 0, 0, 0], ["Cr", "4e", 0, 0, 0.2531], ["Co", "2b", 0, 0, 0.5], ["Co", "8g", 0, 0.5, 0.1183]], "relaxed_in": "r²SCAN", "starting_structure": "a calculated one from the Alexandria database"}, "values": {"anisotropy_constant_MJ_per_m3": -0.11, "anisotropy_energy_meV_per_magnetic_atom": -0.0079, "easy_plane_at_right_angles_to": "c", "direction_is_clear_of_the_k_point_error": true, "orbital_moments_μB": {"spins along c": {"V": -0.025, "Cr": -0.01, "Co1": 0.059, "Co2": 0.066}, "spins along a": {"V": -0.021, "Cr": -0.004, "Co1": 0.064, "Co2": 0.061}}}, "ground_state": {"method": "r²SCAN", "program": "dft", "energy_above_hull_meV_per_atom": 124, "magnetic_order": "antiferromagnetic", "kind_of_order_is_decided_in_this_method": false}, "notes_on_the_results": {"notes": ["Spin–orbit coupling is added to the collinear state by second variation. In r²SCAN the spin moments within atomic spheres are V ±1.37, Cr ±2.60, Co1 ±1.52, Co2 ±1.51 μB. The magnetic atoms are taken to be those of V, Cr, Co1 and Co2.", "The spins lie in the plane at right angles to c. Along c they cost 0.0079 meV per magnetic atom more, so K = −0.109 MJ/m³, to within about 0.017 from the k-points and how they are summed.", "In meV per magnetic atom, the energy along a less that along c is made of −0.0054 from spin–orbit coupling in second variation with smearing, +0.0025 from removing the smearing and −0.0050 from the dipolar fields between the atoms (without a sample's shape). Half the change in each element's spin–orbit energy is V +0.0011, Cr +0.0045, Co −0.0126. That splits what two elements cause together equally between them, and would add up to the first part if second order were exact.", "Orbital moments are means over a site's atoms, projected on orthogonalised (Löwdin) atomic orbitals, in second variation, and positive where parallel to the atom's spin.", "The dipolar part is summed over the spin density of the run without spin–orbit coupling. It leaves out each atom's field on itself, taking an atom to be all the points that lie nearest to it. With touching spheres as the atoms, it would be −0.0042 meV per magnetic atom, in place of −0.0050.", "In its projected form, r²SCAN sees the spin density only along the direction that is being tested, so a tilt of the spins away from that direction has no exchange field. Symmetry lets the spins cant when they lie along some of these directions. The projected form leaves out the energy of that canting, which can exceed the whole anisotropy, and reverse its sign.", "The finest k-mesh has 2,904 points. The directions' energies are summed on it by tetrahedra, which have no smearing but converge more slowly with the k-mesh. The density, the spin and orbital moments and the elements' shares have a Gaussian smearing of 0.1 eV. The PAW data and the cutoff, of 561 eV, are the defaults of the DFT code.", "The remaining notes are on the crystal's structure and ground state.", "The magnetic order is undecided, since the lowest states are too close to rank with confidence."]}, "run_times": {"this_property": ["r²SCAN single point (16 atoms, 363 k-points, spin-polarised): 2.2 min on 8 vCPUs (Intel Xeon).", "NumPy and SciPy, dipolar sum over the spin density: 17 s on 8 vCPUs (Intel Xeon).", "r²SCAN single point with force-theorem magnetic anisotropy, continued from the converged state (16 atoms, 363 k-points, 2,904-point k-mesh for the non-self-consistent bands, spin-polarised): 9.1 min on 8 vCPUs (Intel Xeon).", "Together these used 93 vCPU-minutes."]}}